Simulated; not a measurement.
{"defect": "interstitial Zn", "place": "0.0 Å into the amorphous InGaZnO₄ from interface 1, amorphous InGaZnO₄ under amorphous SiO₂", "stack": "amorphous SiO₂ on amorphous InGaZnO₄ (model 2)", "series": ["interstitial Zn in a stack of amorphous SiO₂ on amorphous InGaZnO₄ (model 2), by its depth at interface 1, amorphous InGaZnO₄ under amorphous SiO₂"], "model": "The clean cell has 245 atoms and is 11.0 × 11.0 Å in the plane. It repeats 14 Å of amorphous InGaZnO₄ and 13 Å of amorphous SiO₂, with no vacuum. The periodic stack has 14 Å of amorphous InGaZnO₄ and 13 Å of amorphous SiO₂, with two abrupt interfaces and no hydrogen. Both glasses were melted and quenched together, with walls to keep their cations from mixing, on the learned potential NEP89, and then annealed on the learned potential PET-MAD, while a restraint kept the layers from polarising along the normal. This one was chosen from 8 that r²SCAN relaxed, by their energies, gaps, built-in fields and odd coordinations. r²SCAN aged it by keeping whichever of 280 local disturbances lowered it, and relaxed its atoms and its period at a fixed area. It is one model of many possible local structures.", "method": "Plane-wave PAW DFT in our DFT code, with waves that fade out about a cutoff of 510 eV and end at 561, the one k-point (¼, ¼, ¼) and 0.01 eV of Gaussian smearing. The meta-GGA r²SCAN and the screened hybrid HSE06 each relaxed all the atoms, at a fixed lattice. The learned potential PET-MAD, which knows no charge, relaxed 84 starts near this site and proposed 32 forms. Rough neutral single points, and then the relaxed states' orbitals, suggested which charges could be stable with the Fermi level between about -0.3 and 2.9 eV on HSE06's scale below. No charge past ±4 was tried, nor past ±2 in a cell that differs from the clean one only by an O atom or an added H. r²SCAN relaxed the likeliest forms, and some that were built by rule, with the charge +2, +1 or 0. In each charge that it held, it also relaxed any new form among the lowest two that another learned potential found from those forms and 32 or more distortions. That search had two rounds, whose starts and forms are counted together, repeats included. The second had more and other distortions, and handed up to twice as many forms to r²SCAN. HSE06 relaxed the lowest of them and further starts, with the charge +2 or +1. Each charge's lowest state was then solved again, in every functional, with a free spin and a search for lower electronic states. A charge counts only if it stays at the defect. Its periodic images are removed by this study's own solution of Komsa and Pasquarello's model, with a Gaussian charge and a fitted dipole between layers of calculated permittivity, lined up at the far atoms. As a check, HSE06 relaxed each state again in a cell of twice the area, without that search. A layer's band edges are calculated apart, in the same functional on a k-mesh, and lined up by the potential at its inner atoms. They are the bulk material's, and lack a thin layer's confinement, though a monolayer's are those of the lone sheet. A crystal's have r²SCAN's shift from spin–orbit coupling, which nothing else has, and a glass's lie in the tails of its bands. No energy has vibrations or temperature.", "known_errors": "Against 10 measured levels of dangling bonds at Si and SiC under SiO₂, HSE06 was 0.58 eV off on average (28% of the gap). That failed our check, as it did no better between like cases than predicting no change. On Si its +1/0 levels were on average 0.31 eV too low (28%), and its 0/−1 levels 0.13 eV too high (12%). On SiC those of a C adatom over a second-layer C, which may not be the measured centre, were 2.01 eV too high (62%). Against 46 measured levels of main-group defects in bulk crystals, placed in the middle of such stacks' channels, HSE06 gave a value for 43, and was 0.13 eV off on average (7% of the gap). That missed our marks, but beat predicting no change between like cases. Against 24 measured levels of transition metals placed likewise, HSE06 was 0.18 eV off on average (13% of the gap). That passed our check. Against 9 measured levels in insulators, which are less surely assigned, HSE06 gave a value for 7, and was 0.54 eV off on average (8% of the insulator's calculated gap), mostly too low. That missed our marks, but beat predicting no change between like cases. Against 36 measured valence offsets at insulators, HSE06 was 0.73 eV off on average (36% of their size), mostly too low. That missed our marks, but beat predicting no change between like cases. HSE06's isotropic hyperfine couplings were a median of 22% from 9 measured ones. That missed our marks, but beat predicting no change between like cases. This stack's HSE06 barrier for holes from amorphous InGaZnO₄ into amorphous SiO₂, as a mean over its interfaces, is 0.48 eV (30%) under one laboratory's measurement. A 4×4 k-mesh moved r²SCAN's formation energies of seven defects by up to 0.03 eV (about 1%) in a stack on Si that is 12 Å wide, and a Si vacancy's by 0.18 eV (about 5%) in one of 11 Å. The search for forms had one round unless the method says two, and it can miss a lower one, above all in a glass. After one round, a harder search put some charge over 0.1 eV lower in r²SCAN in 18 of 70 random defects, by 0.55 eV on average (19% of those formation energies) and up to 1.3. After two, a third round did so in 8 of 50 others, by 0.47 eV on average (23% of those formation energies) and up to 1.0. A state with fewer than two unpaired electrons had our DFT code's light search for lower electronic states, and its standard one lowered none of 180 such states. In 139 defects, VASP's r²SCAN levels on the same structures differed by 0.02 eV on average (0.8% of the first layer's HSE06 gap).", "notes": ["In HSE06 these atoms have left their sites in the clean stack, by up to 2.6 Å: in charge +2, Zn56. The energies and levels of such a charge include that rearrangement.", "In charge +2 the atoms ended in different forms in HSE06 and r²SCAN, so part of their difference is one of structure.", "In HSE06's charge +2 the stack has rebonded well beyond the defect, and an atom over 5 Å away has moved by over 1 Å. Its energy and levels include that rearrangement.", "In HSE06's charge +2 the added atom has displaced one of the stack's own, which leaves Zn56 as the interstitial. ", "In HSE06's charge +2 the atoms that have moved or rebonded reach nearly or right across the cell, so that form may need its own periodic images. ", "None of the other charges that were tried gave HSE06 a deep level in that range. This cell can't show a shallow level."], "conventions": "Edges, levels and orbitals count from each functional's own valence edge of amorphous InGaZnO₄, where that layer comes nearest to the defect. A formation energy has the Fermi level there, and exchanges atoms with hcp Zn. A solid element has its r²SCAN structure, a dense k-mesh, and no spin unless it's Cr, Mn, Fe, Co or Ni. A hybrid's energy for a metal is a doubtful zero, as the program often warned there of an unstable state, and its search lowered Co and Ni by 0.1 to 0.3 eV an atom. Atoms keep their numbers in the clean stack. The near atoms' places count from the defect's centre, with z across the layers. Each is at its periodic image nearest that, so a bond may cross the cell's edge. An IAO charge is an atom's charge in our DFT code's intrinsic atomic orbitals.", "band_edges_eV": {"HSE06": {"amorphous InGaZnO₄": {"valence": 0.0, "conduction": 2.62}, "amorphous SiO₂": {"valence": -1.46, "conduction": 6.01}}, "HISS": {"amorphous InGaZnO₄": {"valence": 0.0, "conduction": 3.55}, "amorphous SiO₂": {"valence": -1.62, "conduction": 6.92}}, "TASK": {"amorphous InGaZnO₄": {"valence": 0.0, "conduction": 2.47}, "amorphous SiO₂": {"valence": -1.69, "conduction": 6.8}}, "r²SCAN": {"amorphous InGaZnO₄": {"valence": 0.0, "conduction": 1.51}, "amorphous SiO₂": {"valence": -1.45, "conduction": 4.92}}}, "lowest held charges as the Fermi level rises through the gap of amorphous InGaZnO₄": {"HSE06": ["+2"], "HISS": ["+2"], "TASK": ["+2"], "r²SCAN": ["+2"]}, "charge_states": [{"charge": "+2", "formation_energy_eV": {"HSE06": -4.87, "HISS": -6.07, "r²SCAN": -3.07}, "in_HSE06": {"net_spin_moment_mu_B": 0, "atoms": [{"atom": "Zn246", "bonds_angstrom": {"O131": 1.905, "O76": 1.949, "O77": 2.022, "O86": 2.118}, "bond_angles_degrees": [78.9, 83.4, 90.8, 120.1, 127.0, 140.2], "iao_charge": 1.51}, {"atom": "Ga15", "bonds_angstrom": {"O230": 1.8, "O89": 1.843, "O119": 1.886, "O202": 1.939}, "bond_angles_degrees": [95.0, 98.8, 109.0, 111.6, 114.7, 123.6], "iao_charge": 1.1, "iao_charge_in_the_clean_stack": 1.09}, {"atom": "O191", "bonds_angstrom": {"Ga17": 1.903, "Ga11": 1.905, "In30": 2.225}, "bond_angles_degrees": [105.9, 116.6, 128.6], "iao_charge": -0.77, "iao_charge_in_the_clean_stack": -0.77}, {"atom": "In24", "bonds_angstrom": {"O181": 2.093, "O99": 2.154, "O76": 2.224, "O77": 2.227, "O122": 2.23, "O212": 2.31}, "iao_charge": 1.22, "iao_charge_in_the_clean_stack": 1.24}, {"atom": "O79", "bonds_angstrom": {"Si174": 1.65, "Zn56": 1.946, "In33": 2.132}, "bond_angles_degrees": [106.8, 114.4, 130.4], "iao_charge": -0.99, "iao_charge_in_the_clean_stack": -0.89}, {"atom": "In33", "bonds_angstrom": {"O78": 2.058, "O106": 2.061, "O79": 2.132, "O122": 2.212, "O241": 2.214}, "iao_charge": 1.27, "iao_charge_in_the_clean_stack": 1.25}, {"atom": "O186", "bonds_angstrom": {"Si157": 1.654, "Zn44": 1.95, "Zn56": 1.956}, "bond_angles_degrees": [90.8, 130.7, 138.0], "iao_charge": -1.17, "iao_charge_in_the_clean_stack": -1.03}, {"atom": "In34", "bonds_angstrom": {"O98": 1.98, "O222": 2.086, "O78": 2.116, "O183": 2.195, "O82": 2.248}, "iao_charge": 1.29, "iao_charge_in_the_clean_stack": 1.29}], "new_bonds_angstrom": {"Ga6–O202": 2.15, "In24–O212": 2.31, "In28–O134": 2.26, "In36–O192": 2.13, "Zn56–O79": 1.95, "Zn56–O186": 1.96, "Zn56–O204": 2.12, "O76–Zn246": 1.95, "O77–Zn246": 2.02, "O86–Zn246": 2.12, "O131–Zn246": 1.91}, "broken_bonds_angstrom": {"Ga15–O191": 2.55, "In24–O79": 3.17, "In33–O186": 3.41, "In34–O192": 3.35, "In36–O87": 3.41, "Zn56–O86": 4.2, "Zn56–O131": 4.71, "Zn56–O233": 3.28}, "largest_move_of_a_host_atom_angstrom": {"within 5 Å": 2.63, "beyond": 1.3}, "included_correction_for_periodic_images_eV": 0.16, "near_atoms_angstrom": {"Zn246": [0.0, 0.0, 0.0], "O131": [1.23, -1.26, -0.72], "O76": [-0.21, 1.18, 1.53], "O77": [-0.48, 1.66, -1.05], "O86": [-1.54, -0.75, -1.25], "Zn59": [0.01, -0.69, -2.81], "Ga12": [-2.33, 1.03, -1.43], "O113": [2.71, 0.65, 0.98], "Zn56": [-1.42, 0.46, 2.77], "Ga6": [2.98, -1.06, 0.06], "In24": [-1.04, 3.03, 0.61], "Zn58": [1.5, 2.05, 2.1], "Ga20": [0.88, -3.1, -0.89], "Ga11": [0.81, 2.55, -2.08], "O119": [1.25, 0.86, -3.11], "O122": [-2.96, 2.1, -0.01], "Ga5": [-2.31, -2.5, -1.49], "O186": [-2.48, -1.18, 2.59], "Ga17": [3.52, 1.97, -0.05], "O191": [2.65, 2.65, -1.6], "O202": [4.01, 0.29, -1.26], "O212": [0.35, 4.15, -0.86], "Ga15": [3.1, 0.54, -2.95], "O79": [-2.89, 1.74, 2.84], "O99": [0.26, 3.88, 2.11], "Si157": [-1.52, -1.95, 3.69], "O183": [2.75, 3.29, 1.21], "Zn44": [-3.92, -1.85, 1.46], "O89": [3.01, -1.23, -3.48], "O106": [-4.79, -0.44, 0.48], "In33": [-4.46, 1.36, 1.45], "O181": [-2.18, 4.73, 0.16], "Si174": [-2.94, 2.31, 4.38], "O78": [5.22, 2.61, 0.49], "O230": [4.12, 1.44, -4.13], "O241": [5.13, 0.99, 3.11], "In30": [3.71, 4.55, -2.11], "O222": [3.52, 5.42, -0.24], "In34": [4.6, 4.47, 1.28], "O82": [-4.81, 5.44, 0.03], "O98": [5.34, 5.25, 2.95]}}, "higher_forms_without_the_electronic_search": {"r²SCAN": [{"eV_higher": 0.06, "net_spin_moment_mu_B": 0, "new_bonds_angstrom": {"Ga6–O202": 2.09, "In28–O134": 2.31, "In36–O192": 2.15, "In40–O80": 2.41, "Zn56–O186": 1.98, "Zn59–O89": 2.12, "Zn59–O131": 2.1, "O76–Zn246": 2.01, "O77–Zn246": 1.91, "O113–Zn246": 2.05, "O131–Zn246": 1.98}, "broken_bonds_angstrom": {"In24–O77": 3.09, "In28–O113": 2.73, "In33–O186": 3.1, "In34–O192": 3.46, "In36–O87": 3.48, "Zn56–O131": 3.52, "Zn59–O86": 3.54, "Zn59–O109": 2.68}}, {"eV_higher": 0.44, "net_spin_moment_mu_B": 0, "new_bonds_angstrom": {"Zn56–O186": 2.04, "Zn59–O89": 2.14, "O76–Zn246": 2.06, "O77–Zn246": 1.99, "O119–Zn246": 2.11, "O131–Zn246": 1.92}, "broken_bonds_angstrom": {"In25–O119": 3.17, "In33–O186": 2.72, "Zn56–O131": 2.83, "Zn59–O86": 3.3}}, {"eV_higher": 0.7, "net_spin_moment_mu_B": 0, "new_bonds_angstrom": {"Zn56–O186": 2.04, "Zn59–O89": 2.06, "O76–Zn246": 2.01, "O77–Zn246": 1.97, "O131–Zn246": 2.01, "O183–Zn246": 2.12}, "broken_bonds_angstrom": {"In33–O186": 2.72, "In34–O183": 3.62, "Zn45–O63": 2.6, "Zn56–O131": 3.04, "Zn58–O113": 2.96, "Zn59–O86": 3.27, "Zn59–O109": 2.77}}]}}], "charges_tried_and_not_held": {"HSE06": {"+1": "an electron lay in the stack's own empty states, wholly or in part"}, "r²SCAN": {"+1": "an electron lay in the stack's own empty states, wholly or in part", "0": "an electron lay in the stack's own empty states, wholly or in part"}}, "agreement_of_the_functionals": {"formation_energies_of_one_sign": "1 of 1"}, "run_times": ["r²SCAN relaxation in our DFT code, 14 runs (245 to 246 atoms): 64 to 613 s each on 16 vCPUs (AMD EPYC, AMD EPYC 9755, Intel Xeon, Intel Xeon 6975P-C).", "search of the defect's forms with the learned potential PET-MAD, 2 runs (246 atoms): 278 to 425 s each on 16 vCPUs (AMD EPYC, Intel Xeon).", "r²SCAN single point with a search for lower states in our DFT code, 2 runs (245 to 246 atoms): 119 to 239 s each on 16 vCPUs (AMD EPYC).", "r²SCAN rough single points on the proposed forms in our DFT code, 8 runs (246 atoms): 102 to 345 s each on 16 vCPUs (AMD EPYC, Intel Xeon, Intel Xeon 6975P-C).", "relaxations with a learned potential, and not DFT, 2 runs (246 atoms): 12 to 14 s each on one shared H100.", "HSE06 relaxation in our DFT code, 3 runs (245 to 246 atoms): 370 to 499 s each on 16 vCPUs (AMD EPYC).", "HSE06 single point with a search for lower states in our DFT code (245 atoms): 36 s on one H200.", "HSE06 relaxation in our DFT code (246 atoms): 886 s on 32 vCPUs (AMD EPYC 9755).", "HSE06 single point with a search for lower states in our DFT code (246 atoms): 1,131 s on 32 vCPUs (Intel Xeon).", "HISS single point with a search for lower states in our DFT code (246 atoms): 1,633 s on 32 vCPUs (Intel Xeon).", "HISS single point with a search for lower states in our DFT code (245 atoms): 61 s on one H200.", "TASK single point with a search for lower states in our DFT code, 2 runs (245 to 246 atoms): 170 to 309 s each on 16 vCPUs (AMD EPYC).", "HSE06 relaxation in our DFT code (490 atoms): 28 s on one H200.", "HSE06 relaxation in our DFT code (491 atoms): 62 s on one H100."]}